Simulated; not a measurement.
{"formula": "Ni20AlB14", "space_group": "Fm-3m", "property": "surface energy and work function", "of": {"face": "(1 1 0)", "terminations": ["half a plane of B, with 5 Ni at 0.34 Å beneath it as cut", "half a plane of B, with Ni6AlB6 at 0.90 Å beneath it as cut"]}, "method": {"name": "r²SCAN on a slab", "program": "dft", "known_error": "In our r²SCAN tests, work functions were 0.2 eV too low on average and up to 0.7 (37 faces of 16 crystals), and five elements' mean surface energies within 21% of measurement; compounds' are untested."}, "notes": ["The slab has no spin, so any moment that Ni would take up at the face is left out.", "The surface stress is rough: in our test on one face of a metal, it went from 0.8 to 1.9 N/m with the mesh and the thickness.", "The cut leaves half of one plane on each side, and a face that ends in a whole plane can have very different values.", "The cut breaks 36.6 Ni–Ni (2.48 to 2.62 Å), 32.9 Ni–B (2.03 to 2.24 Å), 6.3 Ni–Al (2.50 Å) and 3.8 B–B (1.81 Å) bonds per nm², for the two new faces together.", "The slab's two sides differ, so its energy and stress are their means, and any pair of numbers is in the order of the terminations.", "The slab is bare and stoichiometric. A learned potential (PET-OMat) chose its cut and starting positions, from which r²SCAN relaxed it, with its middle held. A reconstruction may have been missed, and no other thickness was tried."], "caution": "Some of these results are doubtful; see the notes after them.", "structure": {"cell": {"a": 10.579}, "sites": [["Ni", "32f", 0.3784, 0.3784, 0.3784], ["Ni", "48h", 0, 0.1672, 0.1672], ["Al", "4a", 0, 0, 0], ["B", "24e", 0.2765, 0, 0], ["B", "32f", 0.1895, 0.1895, 0.1895]], "relaxed_in": "r²SCAN", "starting_structure": "a calculated one from the Materials Project", "slab": {"atoms": 105, "thickness_A": 11.2, "surface_cell": {"a": 7.48, "b": 10.58, "gamma": 90.0}}}, "values": {"mean_surface_energy_J_per_m2": 2.37, "work_function_eV": [4.77, 4.91], "mean_tensile_surface_stress_averaged_over_directions_N_per_m": 2.6, "outer_atoms_move_out_from_slab_middle_A": [{"B": -0.28}, {"B": -0.29}]}, "ground_state": {"method": "r²SCAN", "program": "dft", "energy_above_hull_meV_per_atom": 32, "magnetic_order": "none"}, "notes_on_the_results": {"notes": ["Relaxing moves B atoms by up to 1.1 Å, so the values are of a face that has rearranged, and may no longer end as it was cut.", "Another cut of this face gives 2.3 J/m², as the mean of its two sides."]}, "run_times": {"this_property": ["The learned potential PET-OMat, first guess at the structure, which DFT may not use (35 atoms): 9 s on 4 vCPUs (Intel Xeon).", "The learned potential PET-OMat, screening and relaxations of candidate slabs, 4 runs: from 51 s (at most 112 atoms, 1 face) to 2.4 min (at most 112 atoms, 3 faces) on 16 vCPUs, summing to 6.8 min.", "r²SCAN relaxation in a fixed cell, 5 runs (cell with vacuum): from 35 s (70 atoms, 25 k-points, 6 steps) to 7.6 min (105 atoms, 20 k-points, 12 steps) on 16 vCPUs (AMD EPYC), summing to 11 min.", "r²SCAN single point, 8 runs: from 43 s (70 atoms, 64 k-points, cell with vacuum) to 4.2 min (105 atoms, 48 k-points, cell with vacuum) on 16 vCPUs (AMD EPYC), summing to 13 min.", "Together these used 8.4 vCPU-hours.", "These runs were for 5 cuts of its faces together."]}}